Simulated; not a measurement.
{"material": "amorphous C₉₀Si₁₀ at 3.299 g/cm³", "nominal_atomic_percent": {"C": 90.0, "Si": 10.0}, "how_its_cells_were_made": "Learned potentials (NEPs) cooled 6 melts of about 100 atoms (starting temperature 5300 to 6000 K) at 46 to 840 K/ps, at the stated density. Of several coolings of each, the amorphous one of lowest energy was annealed by the learned potential PET-MAD. The amorphous ones were 6 from NEP89. VASP, in r²SCAN+rVV10 without spin, then relaxed each glass's atoms at 0 K. Springs hindered gas molecules from forming while it was hot. The density is an input. So fast a quench leaves far more dangling bonds than a real film has, and the composition may really crystallise or unmix.", "cell": "Number 2 of 6. One cell's values scatter about the glass's.", "atoms_in_the_cell": {"C": 90, "Si": 10}, "structure": {"method": "A learned potential's quench, last relaxed in r²SCAN+rVV10 by our DFT code.", "cubic_cell_side_angstrom": 8.817, "positions_angstrom": {"C": [[5.64, 3.79, 4.25], [7.04, 4.78, 2.3], [0.44, 6.08, 4.72], [6.78, 4.36, 5.24], [3.9, 5.49, 1.22], [0.36, 8.62, 6.6], [6.98, 1.52, 5.66], [7.1, 4.7, 7.65], [4.74, 7.59, 4.79], [1.44, 6.61, 6.07], [2.19, 0.38, 2.61], [5.63, 2.51, 0.4], [0.23, 1.82, 1.06], [5.5, 8.75, 4.07], [8.49, 4.22, 7.43], [3.09, 4.08, 4.39], [0.7, 0.54, 3.09], [7.19, 6.22, 7.89], [7.13, 1.03, 2.47], [6.62, 0.43, 8.23], [2.3, 5.36, 6.38], [1.97, 7.43, 0.78], [7.18, 2.3, 3.28], [0.14, 1.1, 8.59], [5.45, 8.35, 8.52], [1.93, 4.86, 7.79], [7.92, 3.55, 2.57], [4.41, 4.1, 5.05], [2.79, 2.78, 3.65], [0.52, 4.02, 3.17], [3.87, 5.68, 6.83], [6.29, 1.87, 7.95], [0.46, 7.1, 0.94], [5.15, 5.91, 3.13], [2.7, 1.48, 1.67], [7.15, 7.49, 2.04], [1.54, 2.32, 1.58], [0.44, 8.26, 4.02], [2.64, 7.87, 2.05], [5.68, 1.26, 4.91], [1.15, 8.74, 5.33], [1.02, 4.97, 2.15], [0.63, 4.27, 0.84], [0.99, 2.19, 6.42], [8.52, 0.7, 1.96], [5.42, 6.4, 4.36], [5.75, 2.34, 3.8], [4.63, 0.23, 0.78], [3.13, 0.37, 3.8], [6.65, 6.83, 6.56], [0.58, 4.55, 4.59], [0.81, 7.3, 7.27], [5.64, 1.37, 1.47], [4.71, 4.54, 6.33], [1.75, 3.39, 0.64], [0.59, 1.76, 3.98], [1.43, 1.43, 5.16], [3.62, 2.45, 2.42], [4.45, 0.32, 3.13], [8.25, 8.21, 1.2], [0.01, 6.45, 8.3], [1.01, 6.92, 3.55], [7.7, 6.18, 2.7], [2.01, 4.46, 5.22], [0.02, 3.31, 6.49], [3.19, 7.76, 4.4], [6.21, 4.03, 6.6], [3.19, 8.47, 6.69], [8.35, 3.18, 1.17], [3.33, 0.99, 0.38], [2.85, 1.59, 4.65], [4.86, 1.72, 2.7], [2.48, 3.59, 8.36], [0.66, 1.13, 7.31], [4.76, 6.59, 1.86], [7.78, 6.49, 4.3], [6.67, 5.95, 5.17], [8.2, 3.64, 5.18], [2.49, 6.98, 3.3], [8.01, 2.23, 4.52], [6.54, 2.48, 6.79], [4.18, 8.1, 1.94], [5.66, 4.55, 2.91], [1.33, 2.78, 3.1], [2.32, 7.84, 5.61], [7.8, 8.02, 4.3], [0.54, 4.99, 8.31], [0.34, 6.29, 2.27], [7.86, 0.16, 8.78], [6.81, 8.51, 3.23]], "Si": [[2.16, 8.62, 8.21], [4.53, 3.83, 1.56], [6.15, 6.93, 0.61], [4.78, 7.4, 6.73], [2.81, 5.3, 2.75], [6.9, 3.93, 0.5], [2.99, 6.07, 8.63], [3.8, 2.35, 8.08], [4.03, 1.33, 6.04], [7.44, 8.52, 6.08]]}}, "density": {"method": "It's an input.", "g_per_cm3": 3.3}, "pressure": {"method": "The static pressure at that density, in r²SCAN+rVV10 by our DFT code.", "known_error": "It was within 1.5 GPa of VASP's in 19 films. It depends on the quench, and isn't a prediction of a deposited film's stress.", "gpa": 9.7}, "thermal_conductivity": {"method": "Calculated by the harmonic theory of Allen and Feldman, in r²SCAN+rVV10 without spin, by our plane-wave PAW DFT code. That relaxed the cell's atoms again at its volume, to 0.003 eV/Å, and found its force constants by perturbation theory, at 500 eV and the k-point (¼, ¼, ¼). They were interpolated to 4×4×4 wavevectors. The long-ranged forces of the Born charges are left out in this cell, where the filled and empty levels at that k-point, which may be a defect's, lie within 0.5 eV, and the levels there are smeared by 0.05 eV. A mode's diffusivity sums its couplings to the others by the heat flux, and we gave that sum's delta function a Gaussian's standard deviation of 2.9 meV, which is four spacings of the lower half of the modes. The modes have Bose–Einstein statistics, and the structure is frozen at every temperature. Anharmonicity, the long free paths of sound waves, any electrons' heat and a film's interfaces are left out.", "known_error": "It failed its check, and can read far too low. For 17 films of silicon nitride, silicon and carbon at room temperature, it gave a median 0.7 of the measured value, and 0.4 to 1.0 for eight in ten. It told them apart no better than one constant does. Hydrogenated silicon came out at a third of the measured value, and a bulk diamond-like carbon at under a tenth. Three carbon films read 0.8 to 1.5 at room temperature, and 0.4 to 0.9 at 100 K.", "cautions": ["Some of these results are doubtful; see the notes after them."], "at_300_k_w_per_m_k": 1.74, "along_x_y_and_z_at_300_k_w_per_m_k": [1.66, 1.89, 1.67], "by_temperature_w_per_m_k": {"100 K": 0.405, "150 K": 0.758, "200 K": 1.12, "250 K": 1.45, "300 K": 1.74, "400 K": 2.18, "500 K": 2.47, "600 K": 2.66}, "notes_on_the_results": {"cautions": ["In this cell, halving or doubling the Gaussian changes the value at 300 K by 13%.", "In this cell, halving or doubling the Gaussian changes the value at 100 K by 43%."]}}, "run_times": ["r²SCAN+rVV10 relaxation, perturbation theory and Allen–Feldman sums in our DFT code (100 atoms): 268 s on 16 vCPUs (AMD EPYC)."]}